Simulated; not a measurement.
{"formula": "RbTl4Cl5", "space_group": "Immm", "property": "refractive index and optical absorption", "method": {"name": "r²SCAN+rVV10 by independent particles, moved to HSE06's gap, without excitons, local fields, phonons or spin–orbit coupling", "program": "dft", "known_error": "In our tests on 54 crystals with direct gaps over 1.2 eV, it missed the refractive index measured below the gap by 3% on average, while Abbe numbers were about a quarter too high, and absorption near the edge was often only half the measured."}, "notes": ["If p, d or f levels of Tl form a band edge, spin–orbit coupling mixes them, which can brighten a weak or forbidden transition, though not one that parity forbids.", "The onsets share the error of HSE06's gap. In our tests on ten halides of Tl or Pb, HSE06 without spin–orbit coupling missed the measured gap by 0.3 eV on average, either way.", "In our tests on five halides of Tl or Pb, HSE06's gap with the coupling was 0.4 to 1.0 eV narrower than the measured one.", "Coordinates of k are in the reciprocal axes of the conventional cell.", "The remaining notes are on the crystal's structure and ground state.", "Without spin–orbit coupling, the gap in r²SCAN+rVV10 of a halide of Tl or Pb is typically about 10% too narrow.", "With spin–orbit coupling a gap in r²SCAN+rVV10 is usually too narrow, so it needn't be nearer the real one than the gap without."], "caution": "Some of these results are doubtful; see the notes after them.", "values": {"refractive_index_at_long_wavelengths": 1.98, "electronic_permittivity": 3.91, "refractive_index_at_589_nm": 2.05, "refractive_index_at_589_nm_by_polarisation": {"along a": 2.05, "along b": 2.06, "along c": 2.05}, "birefringence_at_long_wavelengths": 0.013, "birefringence_at_589_nm": 0.018, "abbe_number": 17, "onset_of_direct_absorption_at_1_per_μm_eV": 3.51, "onset_above_band_gap_eV": 0.04, "onset_of_direct_absorption_at_10_per_μm_eV": 4.15, "direct_absorption_at_589_nm_per_μm": 0, "efficiency_of_an_ideal_solar_cell_0.5_μm_thick_by_direct_absorption_percent": 1.2}, "structure": {"cell": {"a": 4.528, "b": 6.393, "c": 22.6}, "sites": [["Rb", "2a", 0, 0, 0], ["Tl", "4i", 0, 0, 0.2016], ["Tl", "4i", 0, 0, 0.3995], ["Cl", "2d", 0.5, 0, 0.5], ["Cl", "4j", 0.5, 0, 0.1026], ["Cl", "4j", 0.5, 0, 0.3013]], "relaxed_in": "r²SCAN+rVV10", "starting_structure": "a calculated one from the Alexandria database"}, "ground_state": {"method": "r²SCAN+rVV10", "program": "dft", "energy_above_hull_meV_per_atom": 32, "magnetic_order": "none"}, "notes_on_the_results": {"notes": ["Every transition is moved up by 0.53 eV, which makes the least direct gap 3.48 eV, as in HSE06. That is also its band gap, to within 0.02 eV.", "The transition across r²SCAN+rVV10's least direct gap, at a point near k = (0, 0.5, 0), is weak: its Kane energy 2|p|²/m is 0.94 eV, as a mean over polarisations (0.00 along a, 0.00 along b and 2.8 along c). The first transition at that point whose mean Kane energy is 1 eV or more lies 0.34 eV higher.", "The polarisations' onsets lie close together: their spread, from where one reaches 1 per μm to where all do, is 0.04 eV.", "Up to 10 eV, the mean ε₂, smoothed by 0.1 eV, has peaks of 7.2 at 6.5 eV and 4.3 at 8.0 eV.", "Spin–orbit coupling, which is left out, narrows the least direct gap by 0.24 eV, and may move the onsets by as much."]}, "run_times": {"this_property": ["HSE06 single point with band energies (10 atoms, 25 k-points, bands at 4 k-points): 11 s on 16 vCPUs (AMD EPYC).", "r²SCAN+rVV10 single point with independent-particle optics (10 atoms, 64 k-points, 105 bands, k·p interpolation between the k-points): 70 s on 4 vCPUs (Intel Xeon).", "r²SCAN+rVV10 single point with independent-particle optics (10 atoms, 64 k-points, 1 k-point for the optics, 24 empty bands): 19 s on 4 vCPUs (AMD EPYC).", "Together these used 8.9 vCPU-minutes."]}}